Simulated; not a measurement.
{"formula": "AlP", "space_group": "F-43m", "property": "the electronic permittivity and Born charges in a chosen functional, on the same structure", "method": {"name": "the electrons' response, starting from the crystal as relaxed in r²SCAN", "program": "our DFT code", "settings": {"functional": "r2scan"}, "run_in": "r²SCAN", "as_run": ["Our DFT code calculated the response to a field by perturbation theory in r²SCAN, on the structure from r²SCAN."], "by_quantity": ["birefringence: r²SCAN, on the structure from r²SCAN, of the electrons alone, at long wavelengths; in size", "electronic permittivity: r²SCAN, on the structure from r²SCAN", "refractive index: r²SCAN, on the structure from r²SCAN, of the electrons alone, at long wavelengths"], "in_general": "Perturbation theory in the chosen functional, with no U, gives the electrons' response to a uniform field, with local fields and exchange and correlation. The structure and magnetic order stay the ground state's, so a difference between functionals is the electrons' alone. Against about 20 crystals' measurements, the mean permittivity in PBEsol was typically 10% high, in r²SCAN 4% high and in HSE06 2% off, more at narrow gaps. Our DFT code, or in a repeat VASP, gives the permittivity and the Born charges, and our own scripts impose the crystal's symmetry and the charges' sum rule, and take square roots for the indices."}, "notes": ["Our DFT code calculated the response to a field by perturbation theory in r²SCAN, on the structure from r²SCAN."], "structure": {"cell": {"a": 5.479}, "sites": [["Al", "4a", 0, 0, 0], ["P", "4c", 0.25, 0.25, 0.25]], "relaxed_in": "r²SCAN", "starting_structure": "a measured one from the Crystallography Open Database"}, "values": {"electronic_permittivity_in_r²SCAN": 7.33, "refractive_index_in_r²SCAN": 2.707, "birefringence_in_r²SCAN": 0}, "notes_on_the_results": {"notes": ["Electronic permittivity ε∞, with the ions held: 7.33. Well below the gap and above the vibrations, the mean gives a refractive index of 2.707.", "Born charges in e, as means over directions: Al +2.25, P −2.25."]}, "run_times": {"this_calculation": ["Our DFT code, r²SCAN single point (2 atoms, 6×6×6 k-mesh): 1 s on 4 vCPUs (Intel Xeon).", "Our DFT code, r²SCAN DFPT permittivity and Born charges with their ground state (2 atoms, 6×6×6 k-mesh, 6×6×6 k-mesh for the field's response in a reduced basis): 8 s on 4 vCPUs (Intel Xeon 6975P-C).", "Together these used 36 vCPU-seconds."]}}